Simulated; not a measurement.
{"formula": "Sr2Au4Ga3Ge", "space_group": "P-4m2", "property": "relaxed structure and formation energy", "method": {"name": "r²SCAN", "program": "our DFT code", "known_error": "On alloys and other crystals with few anions or none in our tests, it missed measured formation enthalpies by 0.05 eV per atom and volumes by 1.5% on average. Its competing phases and elements may have used any of our builds. Put on one zero, their energies agreed within 0.13 meV per atom in nine of ten, but about one magnetic run in fifty ended in another state."}, "notes": ["A learned potential took the relaxation's first steps, and DFT finished it. No distortion of lower symmetry was looked for, except any that an order of spins or orbitals brings, so the crystal may be unstable against one.", "The values with spin–orbit coupling rest on a further run, with no atom moved. All the others leave it out. In our tests on six compounds, our DFT code and VASP differed by 0.01 eV per atom on average in the coupling's effect on the formation energy.", "The hull is built from a list of measured and predicted phases of these elements, in the same method. Most of those were relaxed by a learned potential and then loosely by DFT, which in a few left the potential's cell as it was.", "In our tests the cohesive energies of 22 transition metals missed by 0.4 eV per atom on average, and a compound carries its elements' errors in proportion.", "The states at the Fermi level are averaged over about 0.1 eV.", "A label such as Au1 counts that element's sites, in the structure's order.", "The formation energy is relative to fcc Sr (ferromagnetic in r²SCAN, unlike the real metal; the moments lower that metal by about 8 meV per Sr atom), fcc Au, α-Ga and diamond Ge.", "Our list of phases has no other structure of this formula, so none was compared."], "values": {"formation_energy_eV_per_atom": -0.604, "energy_above_hull_meV_per_atom": 9, "cohesive_energy_eV_per_atom": 3.57, "band_gap_eV": 0.0, "states_at_fermi_level_per_eV_per_atom": 0.38, "unenhanced_sommerfeld_coefficient_mJ_per_K2_per_mol_of_atoms": 0.89, "density_g_per_cm3": 9.64, "volume_Å3_per_atom": 21.44, "magnetic_order": "none", "formation_energy_with_spin_orbit_eV_per_atom": -0.623, "band_gap_with_spin_orbit_eV": 0.0, "states_at_fermi_level_with_spin_orbit_per_eV_per_atom": 0.38, "dimensions_of_bonding": 3, "is_polar": false, "nearest_neighbours_Å": {"Au–Ga": 2.57, "Au–Ge": 2.64, "Sr–Au": 3.43}, "neighbours": {"Sr": "8 Au (4 at 3.43 and 4 at 3.47 Å), 6 Ga (2 at 3.44 and 4 at 3.47 Å) and 2 Ge at 3.44 Å", "Au1 and Au2": "4 Ga at 2.61 Å, 4 Au at 3.20 Å and 4 Sr at 3.47 Å [distorted cuboctahedron]", "Au3": "3 Ga (1 at 2.57 and 2 at 2.64 Å), 2 Ge at 2.64 Å and 4 Sr at 3.43 Å", "Ga1": "4 Au at 2.64 Å, 4 Ge at 3.20 Å and 4 Sr at 3.44 Å", "Ga2": "5 Au (1 at 2.57 and 4 at 2.61 Å) and 4 Sr at 3.47 Å", "Ge": "4 Au at 2.64 Å, 4 Ga at 3.20 Å and 4 Sr at 3.44 Å"}, "lowest_mixture_of_other_formulas": [{"formula": "SrAu2Ga2", "space_group": "P4/nmm", "share_of_atoms": 0.5, "formation_energy_eV_per_atom": -0.64, "structure_is_from": "the Materials Project"}, {"formula": "SrAu2GaGe", "space_group": "P4/nmm", "share_of_atoms": 0.5, "formation_energy_eV_per_atom": -0.587, "structure_is_from": "OQMD"}], "energy_above_that_mixture_meV_per_atom": 9}, "structure": {"cell": {"a": 4.531, "c": 10.443}, "sites": [["Sr", "2g", 0, 0.5, 0.2519], ["Au", "1a", 0, 0, 0], ["Au", "1b", 0.5, 0.5, 0], ["Au", "2g", 0, 0.5, 0.63], ["Ga", "1c", 0.5, 0.5, 0.5], ["Ga", "2g", 0, 0.5, 0.8761], ["Ge", "1d", 0, 0, 0.5]], "relaxed_in": "r²SCAN", "before_relaxation": {"source": "a calculated one from the Alexandria database", "space_group": "P-4m2", "cell": {"a": 4.579, "c": 10.586}, "sites": [["Sr", "2g", 0, 0.5, 0.251], ["Au", "1a", 0, 0, 0], ["Au", "1b", 0.5, 0.5, 0], ["Au", "2g", 0, 0.5, 0.6318], ["Ga", "1c", 0.5, 0.5, 0.5], ["Ga", "2g", 0, 0.5, 0.8765], ["Ge", "1d", 0, 0, 0.5]]}}, "notes_on_the_results": {"notes": ["No lower state came from starting with parallel spins."]}, "run_times": {"relaxation_and_ground_state": ["The learned potential PET-MAD, first guess at the structure, which DFT may not use (10 atoms): 12 s on 4 vCPUs (AMD EPYC).", "Our DFT code, r²SCAN single point, 5 runs (10 atoms): from 14 s (144 k-points, light settings) to 35 s (432 k-points) on 4 vCPUs (AMD EPYC), summing to 1.9 min.", "Our DFT code, r²SCAN relaxation, 2 runs (10 atoms, 4 steps): 13 s (192 k-points) and 16 s (432 k-points) on 16 vCPUs (AMD EPYC).", "Our DFT code, r²SCAN single point with band energies (10 atoms, 216 k-points, bands at 121 k-points): 16 s on 16 vCPUs (AMD EPYC).", "Our DFT code, r²SCAN single point with density of states (10 atoms, 147 k-points, 1,176-point k-mesh for the density of states): 14 s on 16 vCPUs (AMD EPYC).", "Our DFT code, r²SCAN+SOC single point with density of states (10 atoms, 147 k-points, 1,176-point k-mesh for the density of states): 41 s on 16 vCPUs (AMD EPYC).", "Together these used 35 vCPU-minutes."]}}